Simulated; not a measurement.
{"formula": "MgCo4B4", "space_group": "Cmme", "property": "relaxed structure and formation energy", "method": {"name": "r²SCAN", "program": "dft", "known_error": "On magnetic metals in our tests, it missed measured formation enthalpies by 0.08 eV per atom and volumes by 2% on average. Its competing phases and elements may have used any of our builds. Put on one zero, their energies agreed within 0.13 meV per atom in nine of ten, but about one magnetic run in fifty ended in another state."}, "notes": ["A learned potential took the relaxation's first steps, and DFT finished it. No distortion of lower symmetry was looked for, except any that an order of spins or orbitals brings, so the crystal may be unstable against one.", "The hull is built from a list of measured and predicted phases of these elements, in the same method. Most of those were relaxed by a learned potential and then loosely by DFT, which in a few left the potential's cell as it was.", "In our tests the cohesive energies of 22 transition metals missed by 0.4 eV per atom on average, and a compound carries its elements' errors in proportion.", "The states at the Fermi level are averaged over about 0.1 eV.", "A label such as Co1 counts that element's sites, in the structure's order.", "The formation energy is relative to hcp Mg, ferromagnetic fcc Co (lower in r²SCAN than its usual form) and α-rhombohedral B.", "r²SCAN puts the magnetic metals Cr, Fe and Co too low in energy beside many of their compounds, so one that has been made can seem unstable, most of all where that element is among its competing phases. In our tests, the formation energies of CoSb, Co₂P, Zr₂Co, HfCo₂, FeGe, FeSi and Cr₃Si lay about 0.1 to 0.2 eV per atom above measured ones, but those of Pt's alloys with Cr or Fe (CrPt₃, FePt, FePt₃ and Fe₃Pt) lay about as far below.", "r²SCAN can give a metal moments that are too large, or that the real one lacks, and can choose the wrong order."], "structure": {"cell": {"a": 9.43, "b": 9.435, "c": 3.86}, "sites": [["Mg", "4a", 0.25, 0, 0], ["Co", "8m", 0, 0.1198, 0.3624], ["Co", "8n", 0.1294, 0.25, 0.8625], ["B", "8m", 0, 0.0729, 0.8572], ["B", "8n", 0.1783, 0.25, 0.3578]], "relaxed_in": "r²SCAN", "before_relaxation": {"source": "a guess, made by putting other elements into a known structure and scaling its cell", "space_group": "P4_2/n", "origin_choice": 2, "cell": {"a": 6.834, "c": 3.763}, "sites": [["Mg", "2a", 0.25, 0.25, 0.25], ["Co", "8g", 0.1146, 0.6296, 0.1385], ["B", "8g", 0.0554, 0.9155, 0.1424]]}}, "values": {"formation_energy_eV_per_atom": -0.262, "energy_above_hull_meV_per_atom": 0, "cohesive_energy_eV_per_atom": 5.3, "band_gap_eV": 0.0, "states_at_fermi_level_per_eV_per_atom": 0.34, "unenhanced_sommerfeld_coefficient_mJ_per_K2_per_mol_of_atoms": 0.81, "density_g_per_cm3": 5.86, "volume_Å3_per_atom": 9.54, "magnetic_order": "antiferromagnetic", "kind_of_order_is_decided_in_this_method": true, "net_moment_μB_per_formula_unit": 0.0, "dimensions_of_bonding": 3, "is_polar": false, "nearest_neighbours_Å": {"B–B": 1.74, "Co–B": 1.96, "Mg–B": 2.52}, "neighbours": {"Mg": "8 B (4 at 2.52 and 4 at 2.82 Å) and 8 Co (4 at 2.67 and 4 at 2.97 Å)", "Co1": "5 B at 1.96 to 2.08 Å, 6 Co (1 at 2.46, 1 at 2.50 and 4 at 2.59 Å) and 2 Mg at 2.97 Å", "Co2": "5 B (1 at 1.97, 2 at 2.00 and 2 at 2.07 Å), 6 Co (1 at 2.44, 1 at 2.51 and 4 at 2.59 Å) and 2 Mg at 2.67 Å", "B1": "1 B at 1.76 Å, 5 Co at 1.96 to 2.07 Å and 2 Mg at 2.52 Å", "B2": "1 B at 1.74 Å, 5 Co (1 at 1.97, 2 at 2.00 and 2 at 2.08 Å) and 2 Mg at 2.82 Å"}, "shortest_distances_of_other_pairs_Å": {"Mg–Mg": 3.86}, "lowest_mixture_of_other_formulas": [{"formula": "CoB", "space_group": "Pnma", "share_of_atoms": 0.667, "formation_energy_eV_per_atom": -0.287, "structure_is_from": "the Materials Project"}, {"formula": "MgCoB", "space_group": "P2_1/c", "share_of_atoms": 0.333, "formation_energy_eV_per_atom": -0.212, "structure_is_from": "our own calculations"}], "energy_above_that_mixture_meV_per_atom": 0}, "notes_on_the_results": {"notes": ["The crystal's relaxation began in space group P4_2/n with 18 atoms in the primitive cell, and didn't keep that symmetry.", "Another structure of this formula, one from Alexandria in space group P4_2/nmc, lies 48 meV per atom above the crystal."]}, "run_times": {"relaxation_and_ground_state": ["The learned potential PET-OMat, first guess at the structure, which DFT may not use (18 atoms): 14 s on 4 vCPUs (AMD EPYC).", "r²SCAN single point, 2 runs (18 atoms): 14 s (180 k-points, light settings) and 19 s (48 k-points, spin-polarised) on 4 vCPUs (Intel Xeon).", "r²SCAN single point, 47 runs (spin-polarised): from 8 s (18 atoms, 180 k-points, light settings) to 3.8 min (18 atoms, 512 k-points) on 16 vCPUs, summing to 34 min.", "r²SCAN relaxation, 9 runs (spin-polarised): from 14 s (18 atoms, 216 k-points, 7 steps) to 6.5 min (36 atoms, 256 k-points, 10 steps) on 16 vCPUs, summing to 22 min.", "r²SCAN single point with band energies (36 atoms, 256 k-points, bands at 213 k-points, spin-polarised): 3.6 min on 16 vCPUs (Intel Xeon).", "Together these used 16 vCPU-hours."]}}